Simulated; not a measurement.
{"formula": "C3H9N9O", "space_group": "P2_1", "property": "relaxed structure and formation energy", "method": {"name": "r²SCAN+rVV10", "program": "dft", "known_error": "On molecular and organic crystals with hydrogen in our tests, none with a Hubbard U, it put 14 formation energies 0.1 eV per atom below their measured enthalpies, and made volumes 5% too small, on average. Its competing phases and elements may have used any of our builds. Put on one zero, their energies agreed within 0.13 meV per atom in nine of ten, but about one magnetic run in fifty ended in another state."}, "notes": ["The hull is built from a list of measured and predicted phases of these elements, in the same method. Most of those were relaxed by a learned potential and then loosely by DFT, which in a few left the potential's cell as it was.", "The formation energy leaves out zero-point energy, which matters with so much hydrogen, and in our tests those of compounds rich in N–H bonds lay 0.06 to 0.19 eV per atom below their measured enthalpies.", "The cohesive energy is relative to free atoms, and not to free molecules.", "An organic compound can lie far above the hull and still keep, since its bonds change only over high barriers.", "The groups are judged by their atoms' distances, and leave out bonds to metals.", "A label such as C1 counts that element's sites, in the structure's order.", "The formation energy is relative to graphite, H₂ molecules, O₂ molecules and N₂ molecules.", "Our list of phases has no other structure of this formula, so none was compared.", "In a crystal of molecules, the gap in r²SCAN+rVV10 was typically 35 to 45% narrower than by G₀W₀ in our tests."], "structure": {"cell": {"a": 7.231, "b": 4.614, "c": 11.276, "beta": 101.1}, "sites": [["C", "2a", 0.0929, 0, 0.2024], ["C", "2a", 0.2326, 0.4948, 0.9091], ["C", "2a", 0.2724, 0.6168, 0.5705], ["H", "2a", 0.0336, 0.3322, 0.0858], ["H", "2a", 0.1166, 0.3334, 0.4543], ["H", "2a", 0.1127, 0.2068, 0.7748], ["H", "2a", 0.1925, 0.6971, 0.3342], ["H", "2a", 0.265, 0.3294, 0.1722], ["H", "2a", 0.3492, -0.0273, 0.3125], ["H", "2a", 0.3595, 0.3127, 0.4636], ["H", "2a", 0.412, 0.2093, 0.8449], ["H", "2a", 0.485, 0.933, 0.0382], ["O", "2a", 0.2151, 0.6983, 0.9774], ["N", "2a", 0.0812, 0.3793, 0.8275], ["N", "2a", 0.1345, 0.2427, 0.1501], ["N", "2a", 0.1329, 0.7655, 0.6047], ["N", "2a", 0.2189, 0.9334, 0.6958], ["N", "2a", 0.221, 0.8707, 0.2842], ["N", "2a", 0.2465, 0.4328, 0.4743], ["N", "2a", 0.4003, 0.8906, 0.7159], ["N", "2a", 0.3958, 0.3555, 0.9095], ["N", "2a", 0.4399, 0.6892, 0.6378]], "relaxed_in": "r²SCAN+rVV10", "before_relaxation": {"source": "a calculated one from the Materials Cloud three-dimensional crystals database, as copied in the data set Massive Atomic Diversity", "space_group": "P2_1", "cell": {"a": 7.069, "b": 4.779, "c": 12.049, "beta": 101.13}, "sites": [["C", "2a", 0.0817, 0, 0.2084], ["C", "2a", 0.249, 0.4462, 0.8969], ["C", "2a", 0.2713, 0.6549, 0.5632], ["H", "2a", 0.0006, 0.2738, 0.0819], ["H", "2a", 0.1114, 0.3889, 0.4492], ["H", "2a", 0.1179, 0.2002, 0.7604], ["H", "2a", 0.1964, 0.7423, 0.3448], ["H", "2a", 0.2431, 0.317, 0.1597], ["H", "2a", 0.3461, 0.0173, 0.3154], ["H", "2a", 0.3623, 0.3803, 0.4539], ["H", "2a", 0.4199, 0.1602, 0.8303], ["H", "2a", 0.4699, 0.8185, 0.0433], ["O", "2a", 0.236, 0.6301, 0.9692], ["N", "2a", 0.0927, 0.3692, 0.8134], ["N", "2a", 0.1127, 0.2194, 0.1463], ["N", "2a", 0.1271, 0.7909, 0.598], ["N", "2a", 0.2121, 0.9372, 0.6883], ["N", "2a", 0.2173, 0.9046, 0.2906], ["N", "2a", 0.2454, 0.4928, 0.4685], ["N", "2a", 0.3978, 0.8957, 0.7084], ["N", "2a", 0.4105, 0.304, 0.8931], ["N", "2a", 0.4416, 0.7172, 0.6308]]}}, "values": {"formation_energy_eV_per_atom": -0.248, "energy_above_hull_meV_per_atom": 94, "cohesive_energy_eV_per_atom": 4.35, "band_gap_eV": 4.04, "gap_is_direct": false, "least_direct_gap_eV": 4.07, "density_g_per_cm3": 1.68, "volume_Å3_per_atom": 8.39, "magnetic_order": "none", "covalent_groups_of_non_metals_per_formula_unit": {"C2H7N4O": 1, "CH2N5": 1}, "dimensions_of_bonding": 0, "is_polar": true, "nearest_neighbours_Å": {"H–N": 1.01, "C–O": 1.24, "N–N": 1.3, "C–N": 1.32}, "neighbours": {"C1 and C3": "3 N at 1.32 to 1.36 Å", "C2": "1 O at 1.24 Å and 2 N at 1.34 and 1.39 Å", "H1": "1 N at 1.01 Å, facing 1 O at 1.91 Å (N–H···O 129°)", "H2, H3, H4 and H6": "1 N at 1.02 to 1.04 Å, facing 1 N at 1.80 to 1.98 Å (N–H···N 153 to 174°)", "H5": "1 N at 1.01 Å, facing 1 N at 2.52 Å (N–H···N 158°)", "H7 and H8": "1 N at 1.01 to 1.02 Å, facing 1 N at 2.06 to 2.09 Å (N–H···N 151 to 170°)", "H9": "1 N at 1.01 Å, facing 1 O at 2.22 Å (N–H···O 127°)", "O": "1 C at 1.24 Å", "N1": "1 H at 1.04 Å and 2 C at 1.36 and 1.39 Å (C–N–C 125°)", "N2, N5, N6 and N8": "2 H at 1.01 to 1.03 Å (117 to 122° apart) and 1 C at 1.32 to 1.36 Å", "N3 and N9": "1 C at 1.34 Å and 1 N at 1.34 to 1.35 Å (C–N–N 105°)", "N4 and N7": "2 N at 1.30 to 1.35 Å (109 to 110° apart)"}, "lowest_mixture_of_other_formulas": [{"formula": "C3H6N6", "space_group": "P2_1/c", "share_of_atoms": 0.568, "formation_energy_eV_per_atom": -0.23}, {"formula": "NH4CH2O2N", "space_group": "Ibam", "share_of_atoms": 0.25, "formation_energy_eV_per_atom": -0.731, "structure_is_from": "the Materials Project"}, {"formula": "N2", "space_group": "P4_2/mnm", "share_of_atoms": 0.121, "formation_energy_eV_per_atom": -0.047, "structure_is_from": "the Materials Project"}, {"formula": "NH3", "space_group": "P2_13", "share_of_atoms": 0.061, "formation_energy_eV_per_atom": -0.365, "structure_is_from": "the Materials Project"}], "energy_above_that_mixture_meV_per_atom": 94}, "notes_on_the_results": {"notes": ["DFT reaches this structure both by itself and after a learned potential has taken the relaxation's first steps. No distortion of lower symmetry was looked for, except any that an order of spins or orbitals brings, so the crystal may be unstable against one.", "Through its 3 N, C1 shares a corner with 1 C (C–N–C 125°). Through its 1 O and 2 N, C2 shares a corner with 1 C (C–N–C 125°). Through its 3 N, C3 shares no corner.", "The strongest bonds, judged by their lengths, form separate C₂H₇ON₄ and CH₂N₅ groups, and the shortest contact between those is H–N at 1.80 Å. Between atoms other than H it is N–N at 2.82 Å.", "No moments survive from a start with parallel spins.", "The band gap is indirect, from the zone-boundary point k = (0.5, 0.5, −0.5) to a point near k = (0, 0.31, 0.46). The least direct gap lies at a point near k = (0, 0.44, 0.5). Here k is in the reciprocal axes of the conventional cell."]}, "run_times": {"relaxation_and_ground_state": ["The learned potential PET-MAD, first guess at the structure, which DFT may not use (44 atoms): 34 s on 4 vCPUs (AMD EPYC).", "r²SCAN+rVV10 single point, 2 runs (44 atoms, 24 k-points, spin-polarised): 10 to 14 s each on 16 vCPUs (AMD EPYC).", "r²SCAN+rVV10 relaxation, 4 runs (44 atoms): from 12 s (18 k-points, 7 steps) to 32 s (24 k-points, 15 steps) on 16 vCPUs (AMD EPYC), summing to 74 s.", "r²SCAN+rVV10 single point with band energies, 3 runs (44 atoms, 30 k-points): from 14 s (bands at 46 k-points) to 16 s (bands at 70 k-points) on 16 vCPUs (AMD EPYC), summing to 44 s.", "Together these used 40 vCPU-minutes."]}}